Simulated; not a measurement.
{"material": "amorphous SiO₂/largely crystalline HfO₂ with an oxide layer of 50% Gd and 50% Ti", "family": "dipole layers between amorphous silica and largely crystalline hafnia", "design": {"dopant": "Gd", "codopant": "Ti", "share": 50}, "added_cations_1e14_per_cm2": {"Gd": 3.63, "Ti": 3.63}, "method": "Learned potentials made this structure. NEP89 quenched the two films, and PET-MAD relaxed them, and then, with every mass set to 25 u, melted the middle of the stack at 5000 K, held it at 3200 K for 4.5 ps, cooled it to 1400 K in 9 ps and then to 100 K, and relaxed it. r²SCAN in VASP at 420 eV (PAW, Γ point, dipole correction) then relaxed it for up to 12 steps, towards 0.12 eV/Å. Atoms tagged 0 stayed where the potentials put them, and those tagged 2 moved as one body. A threshold shift is the vacuum step of a blank, which is the same stack with a layer of HfO₂, less this stack's. The learned potential is poor for open 4f shells, so it melted Y in place of Gd, and only the DFT relaxation tells the two apart. There Gd is trivalent, with its 4f electrons held in the core, so their levels are left out of the gap. Our DFT code has no PAW file of Eu, Gd or Yb with 4f in the core, so VASP calculated these cells. The undoped ones are our DFT code's.", "check_against_measurements": "This method missed its check: for six elements, differences between mean shifts were 0.32 V off, where 0.25 was allowed and predicting no change gives 0.44. That supports a large change's direction, and not its size. The other quantities are unchecked. Measured with Gd alone, in other stacks: about −0.35 V from a cap of unknown dose, though +0.11 V without the gate's silicon overlayer (Caraveo-Frescas et al., Applied Physics Letters, 2012). Measured with Ti alone, in other stacks: about +0.25 V for 1 nm of its oxide (Maeng et al., Applied Physics Letters 96, 082905, 2010).", "limits": "There is no silicon channel, gate metal or fixed charge, and the layer was put at the interface by hand. The potentials have no explicit long-range electrostatics. PET-MAD's energies favour large dipoles more than r²SCAN's do, so it probably exaggerates differences between layers. The slab's free faces can set its gap. The melt's height is fixed by an assumed volume for each oxide, which the added thickness mostly repeats.", "note": "This is one small glass. Its step scatters from glass to glass by 0.6 to 1.2 V, depending on the layer, so only the mean of many is a prediction. A state's shares are of its weight inside VASP's PAW spheres, and another division would give other shares.", "zero_of_the_shifts": "The blank only adds HfO₂ to HfO₂, which should shift nothing, yet its vacuum step lies 0.26 ± 0.05 V from that of the stack with no layer, for an unknown cause. So the zero of these shifts is unsure by about that much, and those from the blank were mostly more negative than the measured ones.", "threshold_shift_of_all_cells_V": {"mean": -0.309, "standard_error": 0.072, "cells": 126, "mean_from_the_stack_with_no_layer": -0.04}, "r2SCAN": {"vacuum_step_hafnia_less_silica_eV": -2.105, "slab_gap_eV": 2.606, "highest_filled_state_shares": {"Si": 0.0, "O": 0.96, "Hf": 0.0, "Gd": 0.04, "Ti": 0.0}, "lowest_empty_state_shares": {"Si": 0.0, "O": 0.08, "Hf": 0.05, "Gd": 0.0, "Ti": 0.86}, "threshold_shift_V": 0.709, "largest_force_left_eV_per_angstrom": 0.687, "dopants": {"Gd": {"effective_coordination_number": 4.94, "oxygen_bond_angstrom": 2.288, "share_of_its_oxygens_on_Si": 0.42, "share_of_its_oxygens_on_Hf": 0.47}, "Ti": {"effective_coordination_number": 4.48, "oxygen_bond_angstrom": 1.887, "share_of_its_oxygens_on_Si": 0.33, "share_of_its_oxygens_on_Hf": 0.67}}, "Si_O_Si_bridges": 41, "oxygens_on_one_Si": 15, "O_O_bonds": 0}, "structure_from_the_learned_potentials": {"cell_angstrom": [10.5, 10.5, 29.0], "elements": "Si O O Si O O O O O O O O O O Si O O O O Si O Si O Si O O O Si O O Si O Si Si O O O O O Si O O Si Si Si Si Si O O O O O O Si Si O O O Si Si Si Si O O O O O O Si Si O O O O Hf O O Hf Hf O O Hf O O O O O Hf Hf O O Hf Hf O O Hf O O O O O Hf O O O Hf Hf Hf O O Hf O O O Hf O O O O O O O O Hf O Hf Hf Hf Hf O O O O O O O O Hf Hf Hf Hf O O O O O Gd O O O O Ti Ti Gd O Ti O O O Gd O O Gd O Ti O", "tags": "1001111100110100100000001010110110011001000101000001100100111100111110012212212222211111122211212111212122211212122211221122112121112212122211111111111111111111111111", "positions_angstrom": [[5.486, 5.148, 9.863], [6.033, 1.217, 6.268], [3.886, 8.082, 8.584], [1.656, 5.792, 13.237], [0.793, 1.886, 12.004], [10.225, 7.04, 11.355], [10.05, 0.569, 9.894], [6.473, 3.713, 10.327], [4.447, 2.524, 7.995], [1.002, 2.716, 5.232], [2.833, 5.078, 14.07], [8.626, 2.243, 11.398], [8.086, 0.843, 7.954], [1.551, 7.933, 9.748], [3.244, 1.565, 8.525], [6.092, 9.52, 7.801], [2.247, 6.832, 12.121], [9.304, 9.105, 8.003], [6.905, 5.936, 5.997], [1.547, 9.244, 5.835], [5.449, 5.414, 8.247], [9.769, 4.477, 8.464], [0.288, 3.91, 7.364], [2.596, 6.413, 5.958], [5.945, 1.116, 11.632], [10.462, 9.365, 5.556], [7.776, 10.008, 10.189], [6.982, 0.121, 6.971], [0.769, 6.607, 14.323], [4.134, 4.618, 10.504], [2.14, 1.703, 5.846], [0.649, 4.82, 12.363], [0.367, 9.866, 13.238], [4.805, 9.402, 8.772], [7.857, 9.764, 5.902], [8.805, 3.335, 9.086], [1.131, 9.162, 12.032], [8.753, 5.523, 7.774], [1.642, 5.239, 5.36], [1.679, 1.877, 13.448], [5.622, 3.816, 6.096], [9.032, 7.354, 5.94], [8.516, 5.862, 6.21], [6.445, 10.18, 11.14], [4.952, 2.414, 6.444], [9.927, 1.275, 11.37], [9.152, 8.893, 6.368], [4.192, 6.049, 5.939], [2.104, 0.169, 5.294], [2.278, 7.878, 5.253], [9.487, 4.816, 5.349], [2.964, 1.867, 10.048], [9.544, 0.139, 12.549], [5.515, 5.344, 6.611], [2.284, 7.912, 8.336], [5.261, 9.438, 10.321], [2.138, 6.531, 7.513], [2.01, 1.713, 7.482], [8.845, 10.349, 9.016], [1.201, 7.738, 11.28], [10.131, 5.418, 11.244], [8.063, 3.476, 10.504], [3.814, 0.082, 8.362], [1.738, 9.137, 7.439], [0.101, 5.063, 9.729], [0.732, 8.529, 18.238], [6.2, 6.297, 10.714], [3.302, 1.961, 13.263], [9.956, 9.607, 18.791], [0.465, 4.179, 5.774], [3.65, 2.209, 5.497], [1.333, 0.35, 14.021], [7.259, 10.116, 23.702], [2.011, 3.105, 23.719], [4.854, 10.278, 18.356], [2.011, 10.109, 23.707], [4.454, 6.602, 23.768], [2.303, 8.446, 19.583], [5.883, 3.105, 22.228], [9.698, 3.109, 23.765], [7.258, 3.112, 23.695], [0.638, 10.11, 22.236], [9.7, 6.612, 23.759], [9.39, 0.374, 17.846], [7.547, 0.698, 14.788], [6.163, 9.999, 19.989], [3.322, 6.708, 19.914], [6.053, 7.407, 15.791], [7.824, 4.497, 19.795], [2.01, 6.612, 23.718], [4.454, 3.1, 23.763], [0.64, 3.111, 22.244], [4.828, 6.571, 18.559], [8.785, 2.758, 19.84], [10.023, 4.86, 21.95], [5.28, 3.155, 18.041], [2.047, 8.357, 21.756], [0.698, 10.253, 19.906], [6.944, 5.721, 15.47], [8.581, 6.566, 19.864], [7.295, 8.359, 21.751], [10.101, 6.589, 18.379], [10.022, 8.361, 21.944], [0.809, 6.588, 20.088], [2.05, 4.862, 21.763], [8.553, 8.36, 23.333], [3.303, 1.352, 23.341], [7.808, 1.067, 19.806], [1.272, 5.302, 17.866], [7.297, 4.867, 21.747], [2.104, 1.38, 19.468], [4.454, 10.102, 23.766], [9.426, 6.236, 16.334], [9.7, 10.11, 23.759], [8.55, 1.36, 23.33], [7.294, 1.36, 21.744], [4.554, 6.216, 16.537], [8.758, 9.775, 20.028], [10.022, 1.363, 21.946], [4.767, 1.353, 21.944], [6.741, 2.919, 16.347], [6.632, 4.857, 18.12], [4.772, 4.856, 21.953], [3.302, 8.352, 23.341], [6.196, 3.124, 20.023], [8.15, 1.391, 16.572], [8.55, 4.86, 23.333], [8.065, 4.585, 16.621], [5.884, 10.106, 22.233], [1.357, 3.178, 20.092], [6.756, 1.195, 18.101], [6.106, 6.766, 20.129], [2.047, 1.364, 21.756], [4.77, 8.354, 21.95], [4.225, 3.497, 16.108], [7.26, 6.611, 23.712], [5.449, 4.053, 13.669], [0.641, 6.61, 22.241], [5.889, 6.606, 22.238], [3.306, 4.853, 23.346], [2.183, 4.99, 19.625], [6.376, 7.916, 17.854], [1.497, 1.746, 17.687], [7.657, 8.433, 15.022], [9.208, 4.735, 18.289], [9.306, 2.97, 16.238], [4.378, 2.669, 11.369], [8.642, 6.324, 13.494], [3.867, 8.42, 18.181], [1.16, 2.906, 14.531], [4.927, 0.287, 16.385], [9.555, 7.106, 14.701], [8.042, 9.73, 13.833], [1.002, 3.414, 16.566], [4.001, 4.563, 18.764], [4.441, 5.042, 14.892], [8.605, 4.803, 11.348], [4.074, 1.704, 18.713], [8.91, 8.332, 18.226], [5.052, 1.854, 14.88], [5.133, 6.79, 14.087], [9.925, 8.991, 14.227], [6.624, 5.838, 12.735], [3.274, 10.178, 19.771], [7.509, 8.098, 19.611], [6.889, 9.346, 12.516]]}, "structure_after_r2SCAN": {"cell_angstrom": [10.5, 10.5, 29.0], "elements": "Si O O Si O O O O O O O O O O Si O O O O Si O Si O Si O O O Si O O Si O Si Si O O O O O Si O O Si Si Si Si Si O O O O O O Si Si O O O Si Si Si Si O O O O O O Si Si O O O O Hf O O Hf Hf O O Hf O O O O O Hf Hf O O Hf Hf O O Hf O O O O O Hf O O O Hf Hf Hf O O Hf O O O Hf O O O O O O O O Hf O Hf Hf Hf Hf O O O O O O O O Hf Hf Hf Hf O O O O O Gd O O O O Ti Ti Gd O Ti O O O Gd O O Gd O Ti O", "tags": "1001111100110100100000001010110110011001000101000001100100111100111110012212212222211111122211212111212122211212122211221122112121112212122211111111111111111111111111", "positions_angstrom": [[5.561, 5.119, 9.832], [6.033, 1.217, 6.268], [3.886, 8.082, 8.584], [1.713, 5.583, 13.161], [0.672, 1.726, 12.039], [10.212, 6.979, 11.387], [10.016, 0.442, 9.925], [6.479, 3.61, 10.274], [4.447, 2.524, 7.995], [1.002, 2.716, 5.232], [2.962, 4.753, 13.716], [8.528, 2.092, 11.365], [8.086, 0.843, 7.954], [1.543, 7.912, 9.755], [3.244, 1.565, 8.525], [6.092, 9.52, 7.801], [2.228, 6.726, 12.106], [9.304, 9.105, 8.003], [6.905, 5.936, 5.997], [1.547, 9.244, 5.835], [5.449, 5.414, 8.247], [9.769, 4.477, 8.464], [0.288, 3.91, 7.364], [2.596, 6.413, 5.958], [5.814, 0.811, 12.11], [10.462, 9.365, 5.556], [7.671, 10.097, 10.217], [6.982, 0.121, 6.971], [0.833, 6.272, 14.354], [4.244, 4.681, 10.606], [2.14, 1.703, 5.846], [0.648, 4.685, 12.28], [0.277, 9.698, 13.265], [4.805, 9.402, 8.772], [7.857, 9.764, 5.902], [8.849, 3.286, 9.071], [1.139, 9.068, 12.085], [8.753, 5.523, 7.774], [1.642, 5.239, 5.36], [1.58, 1.705, 13.447], [5.622, 3.816, 6.096], [9.032, 7.354, 5.94], [8.516, 5.862, 6.21], [6.387, 10.035, 11.253], [4.952, 2.414, 6.444], [9.82, 1.106, 11.404], [9.152, 8.893, 6.368], [4.192, 6.049, 5.939], [2.104, 0.169, 5.294], [2.278, 7.878, 5.253], [9.487, 4.816, 5.349], [2.963, 1.879, 10.046], [9.446, -0.079, 12.54], [5.515, 5.344, 6.611], [2.284, 7.912, 8.336], [5.186, 9.464, 10.339], [2.138, 6.531, 7.513], [2.01, 1.713, 7.482], [8.79, 10.32, 9.027], [1.2, 7.664, 11.285], [10.114, 5.355, 11.228], [8.074, 3.371, 10.471], [3.814, 0.082, 8.362], [1.738, 9.137, 7.439], [0.099, 5.089, 9.703], [0.311, 7.933, 17.923], [6.392, 6.251, 10.577], [3.186, 1.637, 13.169], [9.563, 9.004, 18.532], [0.465, 4.179, 5.774], [3.65, 2.209, 5.497], [1.133, 0.237, 14.117], [6.803, 9.491, 23.33], [1.555, 2.48, 23.348], [4.567, 9.525, 17.927], [1.556, 9.484, 23.336], [3.999, 5.977, 23.397], [1.919, 7.842, 19.235], [5.428, 2.48, 21.856], [9.243, 2.484, 23.394], [6.803, 2.487, 23.324], [0.183, 9.485, 21.864], [9.244, 5.987, 23.388], [8.968, -0.163, 17.696], [7.352, 0.216, 14.596], [5.789, 9.4, 19.654], [2.97, 6.116, 19.576], [5.647, 7.247, 15.455], [7.371, 3.948, 19.424], [1.555, 5.987, 23.346], [3.999, 2.475, 23.392], [0.185, 2.486, 21.873], [4.444, 5.996, 18.195], [8.293, 2.175, 19.472], [9.568, 4.235, 21.578], [4.932, 2.534, 17.718], [1.591, 7.732, 21.384], [0.343, 9.608, 19.61], [6.51, 5.368, 15.2], [8.172, 5.944, 19.544], [6.84, 7.734, 21.379], [9.695, 5.999, 18.109], [9.566, 7.736, 21.572], [0.428, 5.99, 19.775], [1.594, 4.237, 21.391], [8.098, 7.735, 22.961], [2.847, 0.727, 22.969], [7.422, 0.421, 19.46], [0.904, 4.798, 17.59], [6.841, 4.242, 21.375], [1.801, 0.714, 19.081], [3.998, 9.477, 23.394], [9.106, 5.709, 16.087], [9.244, 9.485, 23.387], [8.094, 0.735, 22.958], [6.838, 0.736, 21.372], [4.311, 5.817, 16.169], [8.392, 9.163, 19.801], [9.567, 0.738, 21.574], [4.312, 0.728, 21.572], [6.445, 2.359, 16.087], [6.229, 4.336, 17.745], [4.317, 4.231, 21.581], [2.847, 7.727, 22.97], [5.709, 2.583, 19.662], [7.874, 0.918, 16.359], [8.095, 4.235, 22.961], [7.663, 4.124, 16.239], [5.429, 9.481, 21.862], [1.077, 2.555, 19.61], [6.358, 0.596, 17.771], [5.71, 6.093, 19.773], [1.591, 0.74, 21.384], [4.315, 7.729, 21.579], [4.094, 2.917, 15.722], [6.805, 5.986, 23.34], [5.46, 3.707, 13.389], [0.186, 5.986, 21.869], [5.434, 5.981, 21.866], [2.85, 4.228, 22.974], [1.843, 4.414, 19.297], [5.905, 7.589, 17.7], [1.072, 0.909, 17.342], [7.55, 7.986, 14.986], [8.804, 4.132, 17.935], [8.945, 2.492, 15.848], [4.37, 2.679, 11.422], [8.638, 6.102, 13.398], [3.39, 7.778, 17.775], [1.144, 2.814, 14.497], [4.876, -0.793, 15.874], [9.586, 6.753, 14.645], [7.991, 9.232, 13.773], [0.541, 2.823, 16.526], [3.6, 3.971, 18.33], [4.439, 4.437, 14.763], [8.626, 4.67, 11.316], [3.723, 0.982, 18.118], [8.502, 7.753, 17.961], [5.035, 1.064, 14.426], [5.054, 6.857, 13.715], [9.884, 8.704, 14.202], [6.55, 5.682, 12.622], [2.962, 9.528, 19.415], [7.08, 7.533, 19.32], [6.902, 8.931, 12.382]]}, "run_times": ["melt and quench of 2 cells with the learned potential PET-MAD, 64 runs (166 atoms): 3,699 to 5,642 s each on 4 vCPUs (AMD EPYC).", "r²SCAN relaxation in VASP, 128 runs (166 atoms): 1,316 to 18,866 s each on 16 vCPUs (AMD EPYC, Intel Xeon).", "HSE06 single point in VASP, 4 runs (166 atoms): 1,279 to 2,992 s each on 16 vCPUs (AMD EPYC, Intel Xeon)."]}